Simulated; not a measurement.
{"formula": "Tl3V2Cl9", "space_group": "Cm", "property": "orbital make-up of the electronic states", "method": {"name": "r²SCAN+U+rVV10 (U = 1 eV on V), with Löwdin's projections of the states", "program": "our DFT code", "known_error": "In our tests on eleven compounds of Cr to Ni, VASP's U, which acts on other orbitals than our DFT code's, gave the d states 1 to 9 points more of the valence edge, in one made the lowest empty state another band's, and moved the d states' centre up by up to 0.4 eV and the anion's p down by up to 0.6 in the five where those were compared, while another choice of orbitals often changes a share by 10 to 60% of itself."}, "notes": ["Our DFT code projects the states on free atoms' orbitals, made orthogonal by Löwdin's method, and our own script averages over energy, so counts and shares are approximate.", "A shell's centre is the mean energy of the middle 80% of its filled states, over all its element's atoms, and its marks are the means around their 10% and 90% points. Its count includes its share of the bonds, so a formally empty shell has one too.", "Energies are from the valence-band top, and states are counted down to −17 eV. A shell may have gaps between its marks, so its centre is a mean and needn't be a level. Weight in a distant band can pull a mark far out, and the centre too.", "The U lowers the filled states of the shell that it acts on and raises the empty ones, so these figures depend on its size.", "The shares of the highest filled and the lowest empty state are means over any states that are degenerate with them. Those within 0.3 eV can differ, since a flatter band nearby can outweigh that state.", "The rest of the states lies in shells that aren't named, such as most elements' outer s, or in no orbital, as between the atoms. Most metals' empty p shells aren't projected on, so their neighbours' counts and shares take in part of that weight.", "These states are calculated without spin–orbit coupling, which would split Tl 6p.", "The remaining notes are on the crystal's structure and ground state.", "In our tests on five chlorides and bromides, the gap in r²SCAN with a U was up to 1.5 eV too narrow.", "r²SCAN+U+rVV10 can choose the wrong magnetic order, or give one to a crystal that really has none.", "With a U, an order of the d orbitals can distort a crystal far more than it really does."], "caution": "The crystal's structure or ground state is in some doubt; see the notes after the results.", "values": {"filled_shells": {"Tl 6s": {"electrons_per_atom": 2.0, "centre_eV": -3.51, "lower_mark_eV": -5.1, "upper_mark_eV": -1.3}, "Tl 6p": {"electrons_per_atom": 0.7, "centre_eV": null, "lower_mark_eV": null, "upper_mark_eV": -1.4}, "V 3d": {"electrons_per_atom": 3.4, "centre_eV": -2.06, "lower_mark_eV": -5.5, "upper_mark_eV": -0.2}, "Cl 3p": {"electrons_per_atom": 5.4, "centre_eV": -2.64, "lower_mark_eV": -4.4, "upper_mark_eV": -1.3}}, "shares_within_0.3_eV_of_the_valence_band_top_percent": {"V 3d": 61, "Cl 3p": 34, "Tl 6s": 2, "Tl 6p": 2, "the rest": 1}, "shares_within_0.3_eV_of_the_conduction_band_bottom_percent": {"V 3d": 85, "Cl 3p": 13, "Tl 6p": 2, "the rest": 1}, "shares_of_the_highest_filled_state_percent": {"V 3d": 58, "Cl 3p": 37, "Tl 6s": 3, "Tl 6p": 1, "the rest": 1}, "shares_of_the_lowest_empty_state_percent": {"V 3d": 86, "Cl 3p": 10, "Tl 6p": 3, "the rest": 1}, "other_spins_edge_below_the_valence_band_top_eV": 0.11, "other_spins_edge_above_the_conduction_band_bottom_eV": 0.03, "top_and_bottom_have_opposite_spins": false}, "structure": {"cell": {"a": 11.916, "b": 6.862, "c": 17.297, "beta": 90.09}, "sites": [["Tl", "2a", 0, 0, 0], ["Tl", "2a", 0.0006, 0, 0.6321], ["Tl", "2a", 0.3298, 0, 0.3159], ["Tl", "2a", 0.3355, 0, 0.8201], ["Tl", "2a", 0.6655, 0, 0.1317], ["Tl", "2a", 0.6677, 0, 0.4998], ["V", "2a", 0.6673, 0, 0.7228], ["V", "2a", 0.6686, 0, 0.9064], ["V", "2a", 0.9971, 0, 0.2251], ["V", "2a", 0.9981, 0, 0.4065], ["Cl", "2a", 0.162, 0, 0.1539], ["Cl", "2a", 0.1637, 0, 0.4771], ["Cl", "2a", 0.5025, 0, 0.6538], ["Cl", "2a", 0.5039, 0, 0.9783], ["Cl", "2a", 0.8266, 0, 0.8152], ["Cl", "2a", 0.8385, 0, 0.316], ["Cl", "4b", 0.0763, 0.241, 0.3157], ["Cl", "4b", 0.0895, 0.2607, 0.8161], ["Cl", "4b", 0.2486, 0.2542, 0.6518], ["Cl", "4b", 0.2486, 0.2552, 0.9797], ["Cl", "4b", 0.4173, 0.2553, 0.152], ["Cl", "4b", 0.4189, 0.2552, 0.4797]], "relaxed_in": "r²SCAN+U+rVV10 (U = 1 eV on V)", "starting_structure": "a guess, made by putting other elements into another crystal's structure, and relaxing or resizing it with learned potentials"}, "ground_state": {"method": "r²SCAN+U+rVV10", "program": "our DFT code", "energy_above_hull_meV_per_atom": 0, "magnetic_order": "ferrimagnetic", "kind_of_order_is_decided_in_this_method": false}, "notes_on_the_results": {"notes": ["Part of Tl 6p lies far down, among the s bands, which pull its lower mark down to −15.1 eV, and can pull its centre too, which comes out at −5.58 eV, so neither is given as a value.", "The remaining notes are on the crystal's structure and ground state.", "The crystal's structure is within 0.1 Å of space group Cmcm.", "The crystal's relaxation began in space group P6_3/mmc with 28 atoms in the primitive cell, and didn't keep that symmetry.", "The magnetic order is undecided, since the lowest states are too close to rank with confidence.", "The gap depends on the order: in r²SCAN+U+rVV10 and on the same k-points, another state, with opposed spins and no net moment, has a gap that is 0.17 eV wider.", "The electrons with a U may settle in several states, and this is the lowest that a search found in this cell."]}, "run_times": {"this_property": ["Our DFT code, r²SCAN+U+rVV10 single point with density of states (28 atoms, 75 k-points, 400-point k-mesh for the density of states, spin-polarised): 10 min on 16 vCPUs (Intel Xeon)."]}}